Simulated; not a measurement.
{"material": "amorphous SiO₂/largely crystalline HfO₂ with an oxide layer of 75% C and 25% Al", "family": "dipole layers between amorphous silica and largely crystalline hafnia", "design": {"dopant": "C", "codopant": "Al", "share": 25}, "added_cations_1e14_per_cm2": {"Al": 1.81, "C": 5.44}, "method": "Learned potentials made this structure. NEP89 quenched the two films, and PET-MAD relaxed them, and then, with every mass set to 25 u, melted the middle of the stack at 5000 K, held it at 3200 K for 4.5 ps, cooled it to 1400 K in 9 ps and then to 100 K, and relaxed it. r²SCAN at 500 eV (PAW, Γ point, dipole correction) then relaxed it for up to 12 steps, towards 0.12 eV/Å. Atoms tagged 0 stayed where the potentials put them, and those tagged 2 moved as one body. The undoped stacks' and crystalline oxides' values were calculated beforehand in the DFT code, with the same PAW files. A threshold shift is the vacuum step of a blank, which is the same stack with a layer of HfO₂, less this stack's. In trials with C alone, no chain of bonds joined the silica to the hafnia in 12 of 16 cells. The shift of such a cell is that of two separate faces with the oxide between them, and not of a bonded gate stack. About half of the carbon was free CO₂.", "check_against_measurements": "This method missed its check: for six elements, differences between mean shifts were 0.32 V off, where 0.25 was allowed and predicting no change gives 0.44. That supports a large change's direction, and not its size. The other quantities are unchecked. Measured with Al alone, in other stacks: +40 mV for each 10¹⁴/cm² (Suarez-Segovia et al., IEEE Electron Device Letters), and +0.12 V for 0.56 nm of its oxide (Zheng et al., IEEE Transactions on Electron Devices, 2022). No measured shift was compared for C.", "limits": "There is no silicon channel, gate metal or fixed charge, and the layer was put at the interface by hand. The potentials have no explicit long-range electrostatics. PET-MAD's energies favour large dipoles more than r²SCAN's do, so it probably exaggerates differences between layers. The slab's free faces can set its gap. The melt's height is fixed by an assumed volume for each oxide, which the added thickness mostly repeats.", "note": "This is one small glass. Its step scatters from glass to glass by 0.6 to 1.2 V, depending on the layer, so only the mean of many is a prediction. A state's shares are as the DFT code divides it among the atoms, and another division would give other shares.", "zero_of_the_shifts": "The blank only adds HfO₂ to HfO₂, which should shift nothing, yet its vacuum step lies 0.26 ± 0.05 V from that of the stack with no layer, for an unknown cause. So the zero of these shifts is unsure by about that much, and those from the blank were mostly more negative than the measured ones.", "threshold_shift_of_all_cells_V": {"mean": -0.354, "standard_error": 0.119, "cells": 121, "mean_from_the_stack_with_no_layer": -0.088}, "r2SCAN": {"vacuum_step_hafnia_less_silica_eV": -1.103, "slab_gap_eV": 4.312, "highest_filled_state_shares": {"Si": 0.0, "O": 0.93, "Hf": 0.01, "Al": 0.01, "C": 0.04}, "lowest_empty_state_shares": {"Si": 0.0, "O": 0.4, "Hf": 0.58, "Al": 0.0, "C": 0.02}, "threshold_shift_V": -0.989, "largest_force_left_eV_per_angstrom": 0.11, "dopants": {"Al": {"effective_coordination_number": 4.39, "oxygen_bond_angstrom": 1.815, "share_of_its_oxygens_on_Si": 0.0, "share_of_its_oxygens_on_Hf": 0.89}, "C": {"effective_coordination_number": 2.48, "oxygen_bond_angstrom": 1.234, "share_of_its_oxygens_on_Si": 0.07, "share_of_its_oxygens_on_Hf": 0.4}}, "Si_O_Si_bridges": 47, "oxygens_on_one_Si": 2, "O_O_bonds": 0}, "structure_from_the_learned_potentials": {"cell_angstrom": [10.5, 10.5, 30.0], "elements": "Si O Si Si Si O O O O Si O O Si O O O O O Si O O Si O O Si Si O Si O Si O O O O Si O O Si O Si O O O Si Si O Si Si Si O Si O O O Si O O O O O O O O Si O O O O O Si O O O Hf Hf Hf Hf Hf Hf O Hf O Hf O O O O O Hf Hf O O O O Hf O O O Hf O O O O O Hf O O O O Hf Hf Hf Hf O O O O O O O O Hf O Hf O O O Hf O O O O Hf O O O O Hf O Hf O O Hf O O O O Al O O O O C Al O C O O O O C O C O O C C", "tags": "11110110001110111110001100100110001001000111100100111100011001000011011112122121111121212221122221111212121121221211221111211221112211222222122211111111111111111111111", "positions_angstrom": [[8.962, 8.723, 11.963], [8.775, 10.312, 12.04], [6.234, 7.609, 11.855], [2.282, 7.242, 9.551], [8.864, 7.868, 6.443], [10.23, 2.037, 11.889], [1.552, 6.052, 10.39], [5.533, 2.681, 6.78], [7.373, 4.471, 6.14], [2.384, 2.802, 8.996], [2.481, 9.322, 12.93], [9.307, 3.96, 10.419], [5.01, 4.919, 11.774], [10.433, 10.126, 8.671], [2.535, 8.323, 10.682], [8.74, 1.24, 9.858], [9.074, 8.193, 10.416], [3.323, 1.807, 9.803], [7.918, 7.481, 9.507], [9.747, 3.645, 5.492], [7.304, 3.575, 8.585], [9.928, 2.061, 5.872], [6.003, 6.065, 12.305], [1.074, 8.518, 15.045], [4.35, 5.27, 8.9], [6.373, 3.944, 7.291], [10.332, 8.45, 12.742], [0.784, 9.171, 7.659], [3.167, 4.187, 8.781], [1.901, 5.629, 11.939], [0.927, 4.348, 12.152], [6.188, 0.344, 5.762], [8.029, 0.079, 7.607], [1.421, 7.861, 8.345], [0.153, 3.388, 11.103], [2.064, 2.247, 7.533], [4.922, 0.519, 8.114], [6.06, 2.066, 12.019], [10.311, 8.581, 6.522], [8.949, 4.845, 6.273], [3.718, 6.763, 8.98], [1.7, 6.768, 13.06], [7.599, 8.093, 12.594], [8.527, 4.516, 9.138], [4.592, 0.838, 9.7], [1.906, 10.106, 6.976], [2.13, 1.106, 6.399], [8.858, 1.29, 11.473], [5.07, 1.144, 6.614], [5.334, 5.141, 7.632], [3.534, 9.073, 11.691], [4.834, 8.308, 12.274], [5.8, 1.566, 10.505], [7.92, 5.893, 9.674], [7.746, 10.481, 6.001], [3.649, 1.097, 5.816], [9.071, 6.394, 5.768], [5.221, 4.88, 10.183], [5.425, 3.49, 12.38], [9.815, 1.931, 7.501], [0.899, 1.515, 5.401], [4.181, 10.153, 10.691], [9.45, 4.824, 7.83], [9.256, 0.728, 8.44], [8.181, 7.773, 7.928], [7.981, 8.925, 5.562], [3.448, 5.176, 12.08], [7.653, 2.116, 12.165], [8.751, 1.072, 5.284], [1.28, 8.298, 13.45], [6.501, 7.884, 10.239], [1.063, 3.007, 9.842], [5.035, 8.882, 20.232], [7.097, 9.088, 24.287], [5.534, 7.152, 19.12], [8.847, 6.504, 23.188], [5.345, 1.252, 23.185], [3.55, 4.737, 20.672], [5.345, 6.502, 23.189], [10.295, 5.907, 18.923], [7.242, 4.776, 20.577], [4.513, 3.795, 16.269], [5.569, 2.235, 19.314], [3.425, 0.53, 18.802], [1.844, 10.383, 24.656], [8.902, 8.973, 20.691], [0.1, 5.095, 22.708], [1.377, 3.815, 17.738], [0.096, 9.091, 24.288], [1.845, 6.502, 23.192], [0.092, 10.345, 22.703], [1.9, 1.067, 20.901], [1.864, 6.095, 21.176], [3.594, 10.34, 22.701], [0.096, 3.839, 24.289], [7.097, 2.365, 22.897], [1.843, 2.689, 24.713], [5.468, 6.212, 20.991], [8.884, 7.524, 19.235], [5.442, 0.968, 13.116], [5.406, 3.691, 20.759], [8.847, 7.94, 24.715], [2.688, 9.298, 17.569], [5.345, 10.381, 24.658], [7.024, 9.966, 20.488], [0.097, 7.621, 22.897], [9.116, 3.675, 20.639], [10.354, 1.504, 19.188], [8.844, 10.381, 24.662], [3.411, 9.982, 20.698], [8.847, 1.253, 23.187], [3.596, 9.088, 24.286], [0.068, 10.192, 20.452], [1.846, 7.942, 24.716], [8.787, 0.955, 21.116], [8.885, 6.29, 21.037], [7.098, 10.338, 22.702], [3.595, 7.615, 22.9], [3.736, 3.376, 18.876], [5.267, 0.929, 20.924], [1.908, 0.878, 17.269], [3.512, 5.209, 17.429], [0.095, 2.373, 22.894], [1.774, 2.299, 19.04], [7.989, 6.515, 15.478], [7.097, 7.615, 22.898], [8.843, 5.131, 24.659], [0.934, 8.232, 16.981], [10.441, 8.964, 18.639], [1.742, 9.037, 20.622], [5.346, 2.689, 24.712], [3.592, 5.088, 22.706], [0.179, 5.029, 20.692], [3.595, 6.049, 19.231], [7.093, 5.089, 22.704], [3.595, 2.366, 22.898], [5.344, 5.13, 24.662], [3.594, 3.837, 24.289], [8.847, 2.69, 24.715], [1.843, 1.254, 23.184], [4.927, 6.498, 17.274], [5.346, 7.94, 24.712], [7.096, 3.837, 24.287], [1.846, 5.132, 24.668], [1.773, 6.412, 17.074], [9.709, 5.262, 16.2], [9.482, 7.378, 16.942], [8.675, 2.117, 19.748], [7.263, 6.047, 19.027], [7.598, 3.337, 15.019], [4.934, 2.203, 14.884], [8.87, 4.51, 13.477], [8.975, 6.368, 16.129], [0.438, 5.234, 17.442], [2.129, 4.484, 14.996], [2.672, 0.043, 17.809], [5.222, 10.442, 15.095], [5.384, 1.917, 17.115], [1.715, 3.681, 20.502], [1.044, 2.466, 14.662], [4.958, 2.62, 16.186], [7.287, 3.247, 19.156], [1.582, 3.47, 14.819], [7.227, 0.866, 19.15], [7.127, 8.524, 18.959], [5.235, 0.921, 14.434], [8.232, 3.948, 14.262]]}, "structure_after_r2SCAN": {"cell_angstrom": [10.5, 10.5, 30.0], "elements": "Si O Si Si Si O O O O Si O O Si O O O O O Si O O Si O O Si Si O Si O Si O O O O Si O O Si O Si O O O Si Si O Si Si Si O Si O O O Si O O O O O O O O Si O O O O O Si O O O Hf Hf Hf Hf Hf Hf O Hf O Hf O O O O O Hf Hf O O O O Hf O O O Hf O O O O O Hf O O O O Hf Hf Hf Hf O O O O O O O O Hf O Hf O O O Hf O O O O Hf O O O O Hf O Hf O O Hf O O O O Al O O O O C Al O C O O O O C O C O O C C", "tags": "11110110001110111110001100100110001001000111100100111100011001000011011112122121111121212221122221111212121121221211221111211221112211222222122211111111111111111111111", "positions_angstrom": [[8.975, 8.748, 11.956], [8.76, 10.335, 12.046], [6.258, 7.597, 11.856], [2.295, 7.265, 9.544], [8.864, 7.868, 6.443], [10.247, 2.052, 11.894], [1.561, 6.098, 10.401], [5.533, 2.681, 6.78], [7.373, 4.471, 6.14], [2.384, 2.802, 8.996], [2.521, 9.386, 12.855], [9.321, 3.958, 10.405], [5.021, 4.919, 11.769], [10.433, 10.126, 8.671], [2.582, 8.392, 10.617], [8.754, 1.245, 9.859], [9.074, 8.218, 10.408], [3.303, 1.78, 9.801], [7.927, 7.483, 9.506], [9.747, 3.645, 5.492], [7.304, 3.575, 8.585], [9.928, 2.061, 5.872], [6.026, 6.052, 12.31], [1.211, 8.587, 14.965], [4.35, 5.27, 8.9], [6.373, 3.944, 7.291], [10.372, 8.497, 12.7], [0.784, 9.171, 7.659], [3.167, 4.187, 8.781], [1.918, 5.647, 11.936], [0.937, 4.371, 12.148], [6.188, 0.344, 5.762], [8.029, 0.079, 7.607], [1.421, 7.861, 8.345], [0.162, 3.403, 11.105], [2.064, 2.247, 7.533], [4.922, 0.519, 8.114], [6.088, 2.085, 11.955], [10.311, 8.581, 6.522], [8.949, 4.845, 6.273], [3.718, 6.763, 8.98], [1.744, 6.812, 13.031], [7.621, 8.096, 12.59], [8.528, 4.517, 9.136], [4.609, 0.864, 9.684], [1.906, 10.106, 6.976], [2.13, 1.106, 6.399], [8.877, 1.307, 11.472], [5.07, 1.144, 6.614], [5.334, 5.141, 7.632], [3.59, 9.097, 11.649], [4.843, 8.279, 12.255], [5.814, 1.653, 10.426], [7.94, 5.897, 9.684], [7.746, 10.481, 6.001], [3.649, 1.097, 5.816], [9.071, 6.394, 5.768], [5.231, 4.89, 10.179], [5.411, 3.476, 12.364], [9.815, 1.931, 7.501], [0.899, 1.515, 5.401], [4.294, 10.165, 10.684], [9.45, 4.824, 7.83], [9.256, 0.728, 8.44], [8.181, 7.773, 7.928], [7.981, 8.925, 5.562], [3.461, 5.186, 12.065], [7.675, 2.171, 12.122], [8.751, 1.072, 5.284], [1.336, 8.357, 13.375], [6.51, 7.875, 10.24], [1.073, 3.017, 9.85], [5.498, 8.734, 20.018], [7.576, 8.906, 24.065], [6.007, 7.034, 18.915], [9.326, 6.322, 22.966], [5.824, 1.07, 22.963], [4.001, 4.572, 20.452], [5.824, 6.32, 22.967], [10.79, 5.799, 18.71], [7.71, 4.624, 20.352], [4.959, 3.744, 16.119], [6.022, 2.1, 19.114], [3.91, 0.385, 18.577], [2.323, 10.201, 24.434], [9.378, 8.826, 20.501], [0.579, 4.913, 22.487], [1.796, 3.699, 17.542], [0.576, 8.909, 24.066], [2.324, 6.32, 22.97], [0.572, 10.163, 22.482], [2.375, 0.909, 20.676], [2.344, 5.927, 20.946], [4.073, 10.158, 22.479], [0.575, 3.656, 24.068], [7.576, 2.183, 22.676], [2.323, 2.507, 24.491], [5.954, 6.059, 20.77], [9.337, 7.378, 19.053], [5.527, 0.881, 12.968], [5.877, 3.539, 20.548], [9.326, 7.758, 24.493], [3.121, 9.198, 17.324], [5.824, 10.199, 24.436], [7.503, 9.834, 20.275], [0.576, 7.439, 22.676], [9.593, 3.522, 20.387], [10.831, 1.359, 18.961], [9.323, 10.199, 24.44], [3.875, 9.832, 20.469], [9.326, 1.071, 22.965], [4.075, 8.906, 24.064], [0.542, 10.058, 20.248], [2.325, 7.76, 24.494], [9.257, 0.808, 20.883], [9.353, 6.124, 20.821], [7.577, 10.156, 22.48], [4.074, 7.432, 22.678], [4.183, 3.226, 18.695], [5.749, 0.772, 20.709], [2.465, 0.82, 16.992], [3.961, 5.184, 17.21], [0.574, 2.191, 22.673], [2.243, 2.167, 18.805], [8.353, 6.447, 15.384], [7.576, 7.433, 22.676], [9.322, 4.949, 24.437], [1.342, 8.141, 16.842], [10.887, 8.864, 18.458], [2.214, 8.885, 20.391], [5.825, 2.507, 24.49], [4.071, 4.906, 22.484], [0.648, 4.873, 20.468], [4.078, 5.913, 19.029], [7.572, 4.907, 22.482], [4.074, 2.184, 22.676], [5.823, 4.948, 24.44], [4.074, 3.655, 24.067], [9.326, 2.507, 24.493], [2.322, 1.072, 22.962], [5.356, 6.471, 17.048], [5.825, 7.758, 24.49], [7.575, 3.655, 24.065], [2.325, 4.95, 24.446], [2.206, 6.308, 16.81], [10.117, 5.189, 15.99], [9.886, 7.269, 16.809], [9.141, 1.966, 19.5], [7.727, 5.911, 18.806], [7.693, 3.601, 14.853], [5.192, 2.124, 14.74], [8.787, 4.76, 13.165], [9.37, 6.286, 15.991], [0.884, 5.121, 17.209], [2.435, 4.215, 14.776], [3.167, -0.054, 17.558], [5.263, 10.342, 14.94], [5.821, 1.832, 16.91], [2.166, 3.52, 20.287], [1.388, 2.167, 14.461], [5.342, 2.55, 16.022], [7.741, 3.106, 18.929], [1.906, 3.185, 14.619], [7.7, 0.726, 18.929], [7.6, 8.394, 18.767], [5.356, 0.827, 14.289], [8.24, 4.208, 14.027]]}, "run_times": ["melt and quench of 2 cells with the learned potential PET-MAD, 64 runs (167 atoms): 2,160 to 5,905 s each on 4 vCPUs (AMD EPYC, Intel Xeon).", "r²SCAN relaxation, 125 runs (167 atoms): 148 to 845 s each on 16 vCPUs (AMD EPYC, Intel Xeon).", "HSE06 single point, 4 runs (167 atoms): 375 to 515 s each on 16 vCPUs (AMD EPYC)."]}